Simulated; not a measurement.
{"formula": "LaMnNiSi2", "space_group": "I-4m2", "property": "Bader charges", "method": {"name": "r²SCAN, with Bader's analysis of the density", "program": "our DFT code", "known_error": "In our tests on over 100 crystals, our DFT code's and VASP's mean charges of an element differed by 0.01 e in the median, and by about 0.3 e at most, in perchlorates, where our DFT code's match a calculation with all the electrons."}, "notes": ["A Bader charge is not an oxidation state: in a salt it's usually smaller, and in an alloy it also counts how the atoms share the space.", "Our own script averages the atoms' charges, and gives any maximum of the density on a bond between two like atoms of a non-metal or metalloid to those atoms.", "Electrons between the atoms, as in an electride, count as an atom's unless the density has a maximum there.", "The remaining notes are on the crystal's structure and ground state.", "r²SCAN can give a metal moments that are too large, or that the real one lacks, and can choose the wrong order."], "values": {"mean_charges_e": {"La": 1.49, "Mn": 0.42, "Ni": -0.44, "Si": -0.73}, "mean_basin_volumes_Å3": {"La": 20.6, "Mn": 13.2, "Ni": 14.9, "Si": 19.0}}, "structure": {"cell": {"a": 4.142, "c": 10.095}, "sites": [["La", "2a", 0, 0, 0], ["Mn", "2c", 0, 0.5, 0.25], ["Ni", "2d", 0, 0.5, 0.75], ["Si", "4e", 0, 0, 0.3759]], "relaxed_in": "r²SCAN", "starting_structure": "a calculated one from the Open Quantum Materials Database"}, "ground_state": {"method": "r²SCAN", "program": "our DFT code", "energy_above_hull_meV_per_atom": 12, "magnetic_order": "ferromagnetic"}, "run_times": {"this_property": ["Our DFT code, r²SCAN single point with Bader charges (5 atoms, 972 k-points, spin-polarised): 58 s on 4 vCPUs (AMD EPYC)."]}}